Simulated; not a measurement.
{"formula": "SrZnCmRuO6", "space_group": "Pc", "property": "band gap", "method": {"name": "HSE06, without phonons or spin–orbit coupling", "program": "dft", "known_error": "We have no test on such magnets, and in our tests on four magnetic dioxides of actinides HSE06 missed the measured gap by 0.3 eV on average."}, "notes": ["Whether the gap is direct is judged in the zone of the magnetic cell, which is twice as large as the crystal's primitive cell and folds its bands.", "Excitations within a partly filled d shell can absorb light far below this gap.", "The remaining notes are on the crystal's structure and ground state.", "Nearly all the compounds of Cm from which the hull is built are copies of like elements' compounds, so a missing competing phase is likelier than usual.", "The magnetic orders were compared without spin–orbit coupling, which is strong on Ru, and can change which is lowest.", "r²SCAN can choose the wrong magnetic order, or give one to a crystal that really has none."], "caution": "The crystal's structure or ground state is in some doubt; see the notes after the results.", "values": {"band_gap_eV": 2.58, "gap_type": "indirect", "least_direct_gap_eV": 2.62, "band_gap_with_spin_orbit_eV": null}, "structure": {"cell": {"a": 5.518, "b": 5.657, "c": 9.548, "beta": 125.22}, "sites": [["Sr", "2a", 0, 0.211, 0], ["Zn", "2a", 0.2567, 0.2394, 0.7486], ["Cm", "2a", 0.5215, 0.3095, 0.4993], ["Ru", "2a", 0.7573, 0.2471, 0.2507], ["O", "2a", 0.0992, 0.2324, 0.4937], ["O", "2a", 0.447, 0.2766, 0.0074], ["O", "2a", 0.5139, 0.0575, 0.2983], ["O", "2a", 0.5904, 0.4784, 0.7932], ["O", "2a", 0.8956, 0.0414, 0.7023], ["O", "2a", 0.9961, 0.4591, 0.2139]], "relaxed_in": "r²SCAN", "starting_structure": "a guess, made by putting other elements into another crystal's structure, with its cell estimated from like compounds, by learned potentials and a fit to DFT's volumes"}, "ground_state": {"method": "r²SCAN", "program": "dft", "energy_above_hull_meV_per_atom": 8, "band_gap_eV": 1.31, "band_gap_with_spin_orbit_eV": 1.14, "magnetic_order": "antiferromagnetic", "kind_of_order_is_decided_in_this_method": false}, "notes_on_the_results": {"notes": ["HSE06 with spin–orbit coupling isn't set up here for magnets. The change that the coupling makes in r²SCAN would leave a gap of 2.41 eV, but what it does to this partly filled shell there needn't hold in HSE06.", "The remaining notes are on the crystal's structure and ground state.", "The magnetic order is undecided, since the lowest states are too close to rank with confidence.", "The gap depends on the order: in r²SCAN and on the same k-points, another state, with a net moment of 4.0 μB per formula unit, has a gap that is 0.18 eV narrower.", "The ground state's band edges weren't searched for again with spin–orbit coupling, so its gap with that may be too wide."]}, "run_times": {"this_property": ["HSE06 single point with band energies (40 atoms, 18 k-points, bands at 7 k-points, spin-polarised): 10 min on 32 vCPUs (Intel Xeon)."]}}